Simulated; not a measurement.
{"formula": "CePuVN4", "space_group": "P-1", "property": "magnetic ground state among collinear orders", "method": {"name": "r²SCAN", "program": "dft", "known_error": "On compounds of Ce, Yb and the actinides in our tests, it told rightly whether a magnet has a net moment or is an antiferromagnet in 29 of 41, and gave moments to 30 of 43 that have no magnetic order."}, "notes": ["The moments are spins alone, and a site's is that within a sphere whose radius is about 0.4 of its atom's shortest bond.", "A label such as Ce1 counts that element's sites, in the structure's order.", "The values with spin–orbit coupling rest on a further run, with no atom moved and the spins started along c. All the others leave it out. A small change in an actinide's spin doesn't show that the coupling matters little.", "The polarisation is averaged over about 0.1 eV.", "Moments that are too large can reverse the polarisation's sign, as they do in iron.", "r²SCAN leaves the 4f electron of trivalent Ce at the Fermi level, which can make an insulator a metal. A partly filled 4f shell has several states in r²SCAN, and a calculation can end in one that is up to 0.1 eV per atom above the lowest.", "A partly filled 5f shell has several states in r²SCAN, and a calculation can end in one that is up to 0.1 eV per atom above the lowest, with another gap and another ranking of the magnetic orders. In our tests, r²SCAN's volumes for metals with moments on plutonium ran from 6% too small to 10% too large. An order of the 5f electrons can distort a crystal far more here than it really does: in our tests it strained a cubic one by 3.5%.", "The moments on plutonium are the spins alone, without the orbital moment, which opposes the spin and is usually as large or larger. The real moments on plutonium, and their order, may be quite different, and in many such metals they vanish. With five 5f electrons plutonium's real moment is about 1 μB at most, and with six it is zero, so a larger spin here doesn't mean a larger real moment.", "In our tests r²SCAN made most magnetic metals' net moments too large, a few by over half. A weak moment can be several times too large, and even a large one may not be real.", "DFT can miss strong correlation in the 5f bands of plutonium, so the real states at the Fermi level may be quite different.", "The moment on Ce is the spin alone, without the orbital moment, which opposes the spin and is usually larger."], "caution": "Some of these results are doubtful; see the notes after them.", "values": {"magnetic_order": "ferromagnetic", "kind_of_order_is_decided_in_this_method": false, "net_moment_μB_per_formula_unit": 4.85, "magnetisation_T": 0.64, "site_moments_μB": {"Ce1": 0.36, "Ce2": 0.26, "Pu2": 4.13, "Pu1": 3.7, "V1": 0.19, "V2": 0.12, "N7": -0.1, "N10": -0.19, "N9": -0.1, "N8": -0.05, "N2": -0.07, "N3": -0.07, "N5": -0.07, "N6": -0.07, "N1": -0.07, "N4": -0.07}, "spin_polarisation_at_fermi_level_percent": 84, "with_spin_orbit": {"sizes_of_spin_moments_μB": {"Ce": 0.29, "Pu": {"from": 3.5, "to": 3.9}, "V": 0.14, "N": {"from": 0.05, "to": 0.16}}, "net_spin_moment_μB_per_formula_unit": 4.62}, "without_it_on_the_same_k_points": {"sizes_of_spin_moments_μB": {"Ce": {"from": 0.25, "to": 0.35}, "Pu": {"from": 3.7, "to": 4.13}, "V": 0.14, "N": {"from": 0.05, "to": 0.19}}, "net_spin_moment_μB_per_formula_unit": 4.81}}, "structure": {"cell": {"a": 6.767, "b": 7.484, "c": 7.585, "alpha": 89.95, "beta": 73.63, "gamma": 73.97}, "sites": [["Ce", "2i", 0.273, 0.184, 0.4093], ["Ce", "2i", 0.2803, 0.6769, 0.9515], ["Pu", "2i", 0.2802, 0.1804, 0.9496], ["Pu", "2i", 0.2835, 0.6812, 0.408], ["V", "2i", 0.0544, 0.4877, 0.7359], ["V", "2i", 0.0567, 0.9851, 0.7351], ["N", "1a", 0, 0, 0], ["N", "1b", 0, 0, 0.5], ["N", "1c", 0, 0.5, 0], ["N", "1g", 0, 0.5, 0.5], ["N", "2i", 0.0107, 0.2464, 0.2486], ["N", "2i", 0.0134, 0.2467, 0.744], ["N", "2i", 0.3392, 0.4261, 0.6656], ["N", "2i", 0.34, 0.9052, 0.6631], ["N", "2i", 0.3649, 0.4105, 0.1568], ["N", "2i", 0.3717, 0.9014, 0.1648]], "relaxed_in": "r²SCAN", "starting_structure": "a calculated one from the Alexandria database"}, "ground_state": {"method": "r²SCAN", "program": "dft", "energy_above_hull_meV_per_atom": 16}, "notes_on_the_results": {"notes": ["By their coarse meshes of k-points, the list's energies can be several meV off.", "The runs in the list of orders had another structure, spin state or filling of the orbitals than the ground state, so their energies don't measure the coupling of its spins.", "The crystal's relaxation began in space group Cmcm with 14 atoms in the primitive cell, and didn't keep that symmetry.", "The magnetic order is undecided, since an order that lay near or below parallel spins in rougher runs has no final run on this structure. The values are for the lowest that has one. The pairs of Pu and V spins that N bridges at over 140° are V–N–V at 3.85 Å (180°); Pu–N–V at 4.12 Å (174°); and Pu–N–Pu at 5.10 to 5.56 Å (155 to 180°).", "This is the lowest state found from 28 collinear starts. The list's distances and energies, per Pu, are from rougher runs with fewer k-points, on one structure from earlier in the search, far from the final one. With the two compared states relaxed and with the full k-points, the best other state (spins opposed in half of the Pu–Pu pairs at 3.80 Å and half at 5.14 Å) lies 40 meV per Pu higher. The list leaves out further states, from +13.6 up.", "Parallel spins gain 223 meV per Pu by a distortion that changes the crystal's symmetry, to which an opposed order led. Much of that gain may come from another filling of the f orbitals, and not from the atoms' moves.", "Another order, which lay 3.4 meV per Pu above parallel spins in the rougher runs, has no final run on this state's structure. So their lead may be smaller.", "Spin–orbit coupling takes the ground state's density of states at the Fermi level from 0.33 to 0.47 per eV per atom."]}}